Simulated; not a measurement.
{"formula": "BiCu3S3", "space_group": "P2_12_12_1", "property": "the gap and the moments in HISS, a hybrid with two range separations", "method": {"name": "a middle-range hybrid, starting from the crystal as relaxed in r²SCAN", "program": "dft", "run_in": "HISS", "in_general": "HISS has exact exchange only at middle range (Lucero et al., 2012). Spin–orbit coupling and zero-point motion are left out. Allowing for those, in our tests it usually beat HSE06 in main-group semiconductors above 1.5 eV (tetrahedral ones mostly within 0.3), copper and silver halides, and wide-gap ionic crystals, though there it stays too narrow. Narrower gaps were too wide, and transition-metal oxides' by up to 3 eV. The DFT code gives the levels and the moments, and our own scripts find the band edges among them.", "caveats": ["Spin–orbit coupling, which is left out, may narrow this gap. In our tests on 266 insulators with bismuth, pooled over methods from PBE and r²SCAN to hybrids and G₀W₀, it took 0.45 eV off the gap in the median, and up to 1.7.", "The authors of HISS fitted its three parameters partly to the band gaps of a small set of solids, and this crystal may have been among them."]}, "notes": ["The DFT code calculated the crystal as relaxed in r²SCAN, with no atom moved, in HISS, which has exact exchange only at middle range, on PBE: at most 36%, where two electrons are 0.8 Å apart, and none where they meet or are far apart."], "values": {"band_gap_by_HISS_in_eV": 2.06, "excess_of_the_least_direct_gap_over_the_band_gap_by_HISS_in_eV": 0.16}, "structure": {"cell": {"a": 6.659, "b": 7.73, "c": 10.46}, "sites": [["Bi", "4a", 0.1232, 0.1961, 0.263], ["Cu", "4a", 0.0256, 0.5599, 0.5417], ["Cu", "4a", 0.0645, 0.1734, 0.5962], ["Cu", "4a", 0.1282, 0.3637, 0.9145], ["S", "4a", 0.0932, 0.8088, 0.4271], ["S", "4a", 0.1019, 0.8271, 0.0585], ["S", "4a", 0.118, 0.5514, 0.7491]], "relaxed_in": "r²SCAN", "starting_structure": "a measured one from the Crystallography Open Database"}, "notes_on_the_results": {"notes": ["Band gap (HISS): 2.06 eV, indirect, from Γ to a point near k = (0.5, 0.12, 0.5). The least direct gap is 2.22 eV, at a point near k = (0, 0.17, 0). Spin–orbit coupling, which is left out, may narrow this gap. In our tests on 266 insulators with bismuth, pooled over methods from PBE and r²SCAN to hybrids and G₀W₀, it took 0.45 eV off the gap in the median, and up to 1.7. r²SCAN's own gap is 1.00 eV, and its least direct gap is 1.14 eV. Here k is in the reciprocal axes of the conventional cell."]}, "run_times": {"this_calculation": ["HISS single point with band energies (28 atoms, 36 k-points, bands at 9 k-points): 6.7 min on 32 vCPUs (AMD EPYC)."]}}